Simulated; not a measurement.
{"formula": "Zr5MoN6", "space_group": "C2/m", "property": "optical response and colour of a metal", "method": {"name": "r²SCAN", "program": "dft", "known_error": "In our tests on 21 metals, its reflectance near 633 nm missed the measured one by 4 percentage points in the median, but by 19 to 28 in copper, TiN and AuAl₂, and in an earlier test by 38 in VN."}, "notes": ["The spectrum is that of independent particles, without local fields or spin–orbit coupling. The free electrons' damping isn't calculated, but taken as 0.1 eV. The transitions between bands are smeared by 0.1 eV, and their lifetimes, which would smooth peaks and dips, are left out.", "A reflectance is a flat surface's at normal incidence, and the colour is that of its mirror reflection in daylight. They and ε are means over polarisations. The film is free-standing and has that mean ε, and the sunlight is AM1.5G. The sphere is far smaller than the wavelength, and a value for a range is a mean over photon energy.", "The lowest plasmon is taken as the first energy at which ε₁ rises through zero with an ε₂ under 2, or under 5 if that zero is sharp. The strongest peak of energy loss can lie far higher."], "values": {"unscreened_plasma_energy_of_free_electrons_eV": 5.57, "least_unscreened_plasma_energy_over_polarisations_eV": 4.65, "polarisation_of_plasmon_and_onset": "in the direction in which the crystal conducts best", "lowest_plasmon_eV": 3.45, "interband_onset_eV": null, "width_of_clear_window_above_plasmon_eV": 0.0, "reflectance_percent": {"450 nm": 67, "550 nm": 72, "633 nm": 73, "650 nm": 74}, "permittivity_at_633_nm": {"ε1": -16, "ε2": 17}, "interband_ε2": {"0.5 eV": 6.4, "0.75 eV": 9.4, "1 eV": 36, "1.25 eV": 56, "1.5 eV": 42, "2 eV": 16, "3 eV": 3.6, "5 eV": 4.7}, "plasmonic_quality_−ε1/ε2_at_633_nm": 0.97, "colour_CIELAB": {"L*": 88, "a*": -1, "b*": 4, "C*": 4}, "sunlight_absorbed_by_an_opaque_piece_percent": 30, "daylight_through_a_10_nm_film_percent": 29, "width_of_hyperbolic_range_eV": 0.1, "absorption_of_a_small_sphere_in_water_um2_per_um3": {"400 to 700 nm": 30, "700 to 1350 nm": 2.9}, "mean_interband_ε2_from_800_to_2500_nm": 32}, "structure": {"cell": {"a": 5.568, "b": 9.664, "c": 5.543, "beta": 109.32}, "sites": [["Zr", "2a", 0, 0, 0], ["Zr", "4g", 0, 0.3408, 0], ["Zr", "4h", 0, 0.1658, 0.5], ["Mo", "2d", 0, 0.5, 0.5], ["N", "4i", 0.2447, 0, 0.7475], ["N", "8j", 0.2466, 0.1701, 0.2469]], "relaxed_in": "r²SCAN", "starting_structure": "a calculated one from the Alexandria database"}, "ground_state": {"method": "r²SCAN", "program": "dft", "energy_above_hull_meV_per_atom": 65, "magnetic_order": "none"}, "notes_on_the_results": {"notes": ["The free electrons' plasma energy is 5.57 eV (6.8 at 31° from c, 5.1 at 50° from a and 4.6 along b). The plasmon is given for light polarised in the direction in which the crystal conducts best. With the transitions between bands, the lowest plasmon lies at 3.45 eV, where that polarisation's ε₁ rises through zero and ε₂, with the free electrons' part, is 1.7.", "Up to 8 eV, the mean ε₂ of the transitions between bands has a local peak of 58 at 1.3 eV. For light polarised in the direction in which the crystal conducts best, the ε₂ of the transitions between bands is already over 1 at 0.3 eV, the lowest energy that is looked at, so no onset is given. It is over 1 at the plasmon, so no clear window, in which it would stay under 1, opens there.", "Between 0.5 and 5 eV, a small sphere of it in water absorbs with its most prominent peak at 3.16 eV, where its cross-section for each volume is 104 μm² per μm³ and ε is −2.3 + 2.1i for the polarisation that absorbs most. The sphere's plasmon needs ε₁ near −3.5 and a small ε₂.", "From 0.80 eV to 0.90 eV the crystal is hyperbolic: ε₁ is negative for one polarisation and positive for another, and in both larger in size than ε₂. The loss matters least at 0.84 eV, where ε is −33 + 13i at 34° from c and 26 + 23i along b. Its lower end is set by the positive ε₁, and just beyond it ε is 19 + 19i along b. Its upper end is set by the negative ε₁, and just beyond it ε is −16 + 17i at 35° from c."]}, "run_times": {"this_property": ["r²SCAN single point with independent-particle optics (12 atoms, 8×8×8 k-mesh, 76 empty bands): 24 min on 16 vCPUs (AMD EPYC)."]}}